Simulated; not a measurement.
{"formula": "RbKSn2Bi2", "space_group": "P3m1", "property": "refractive index and optical absorption", "method": {"name": "r²SCAN+rVV10 by independent particles, moved to HSE06's gap, without excitons, local fields, phonons or spin–orbit coupling", "program": "dft", "known_error": "In our tests on 54 crystals with direct gaps over 1.2 eV, it missed the refractive index measured below the gap by 3% on average, while Abbe numbers were about a quarter too high, and absorption near the edge was often only half the measured."}, "notes": ["Coordinates of k are in the reciprocal axes of the conventional cell.", "The remaining notes are on the crystal's structure and ground state.", "The ground state's two gaps alone don't show whether spin–orbit coupling has inverted the bands.", "Without spin–orbit coupling, the gap in r²SCAN+rVV10 of a compound of Pb, Bi or Po can be far wider than the real one, as it is in PbTe and Bi₂Te₃."], "caution": "Some of these results are doubtful; see the notes after them.", "structure": {"cell": {"a": 4.511, "c": 13.246}, "sites": [["Rb", "1a", 0, 0, 0], ["K", "1b", "1/3", "2/3", 0.4997], ["Sn", "1c", "2/3", "1/3", 0.3096], ["Sn", "1c", "2/3", "1/3", 0.7966], ["Bi", "1a", 0, 0, 0.6861], ["Bi", "1b", "1/3", "2/3", 0.1991]], "relaxed_in": "r²SCAN+rVV10", "starting_structure": "a calculated one from the Open Quantum Materials Database"}, "values": {"refractive_index_at_long_wavelengths": 3.89, "electronic_permittivity": 15.2, "refractive_index_at_589_nm": 4.18, "refractive_index_at_589_nm_by_polarisation": {"across c": 4.67, "along c": 3.02}, "birefringence_at_long_wavelengths": 0.411, "birefringence_at_589_nm": 1.651, "abbe_number": null, "onset_of_direct_absorption_at_1_per_μm_eV": 0.26, "onset_above_band_gap_eV": 0.11, "onset_of_direct_absorption_at_10_per_μm_eV": 1.38, "direct_absorption_at_589_nm_per_μm": 39, "efficiency_of_an_ideal_solar_cell_0.5_μm_thick_by_direct_absorption_percent": 0.6}, "ground_state": {"method": "r²SCAN+rVV10", "program": "dft", "energy_above_hull_meV_per_atom": 0, "magnetic_order": "none"}, "notes_on_the_results": {"notes": ["Every transition is moved up by 0.03 eV, which makes the least direct gap 0.26 eV, as in HSE06. The band gap in HSE06 is 0.15 eV, and without phonons nothing is absorbed between the two.", "The transition across r²SCAN+rVV10's least direct gap, at a point near k = (0.04, 0, 0), is allowed: its Kane energy 2|p|²/m is 2.47 eV, as a mean over polarisations (1.9 across c and 3.5 along c).", "Up to 7 eV, the mean ε₂, smoothed by 0.1 eV, has peaks of 3.5 at 0.4 eV, 15 at 2.2 eV, 19 at 3.0 eV and 12 at 3.9 eV.", "Light of 589 nm lies above the direct gap, so the index there is the real part of a complex one, which we haven't tested and which can change fast with the wavelength. The mean index doesn't rise from 656 nm to 486, where it is 4.17 and 3.36, so it has no Abbe number.", "Sunlight (AM1.5G) offers 69.0 mA/cm² above the band gap of 0.15 eV, of which a film 500 nm thick on a mirror, with no reflection at its front, absorbs 65.8 by direct transitions. With only the radiative loss of a perfect absorber with that gap, a film's efficiency would be 0.6%.", "Spin–orbit coupling, which is left out, narrows the least direct gap by 0.05 eV, and may move the onsets by as much. A solar cell's efficiency could be far from this one.", "Spin–orbit coupling may invert these bands, which would make this spectrum's edge false.", "The onsets share the error of HSE06's gap. In our tests on 27 semiconductors to which it gave under 1 eV, HSE06 missed the measured gap by 0.2 eV on average."]}, "run_times": {"this_property": ["HSE06 single point with band energies, 4 runs (6 atoms, 72 k-points): from 25 s (bands at 20 k-points) to 64 s (bands at 21 k-points) on 16 vCPUs, summing to 3.1 min.", "r²SCAN+rVV10 single point with independent-particle optics (6 atoms, 192 k-points, 78 bands, k·p interpolation between the k-points): 27 s on 4 vCPUs (AMD EPYC).", "r²SCAN+rVV10 single point with independent-particle optics (6 atoms, 192 k-points, 1 k-point for the optics, 9 empty bands): 20 s on 4 vCPUs (AMD EPYC).", "Together these used 53 vCPU-minutes."]}}